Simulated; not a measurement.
{"formula": "PdInBi3", "space_group": "C2/m", "property": "orbital make-up of the electronic states", "method": {"name": "r²SCAN+rVV10, with Löwdin's projections of the states", "program": "our DFT code", "known_error": "In our tests on 61 crystals, our DFT code and VASP agreed within 0.05 eV on a centre and 1 point on a share nine times in ten, but another choice of orbitals often changes a share by 10 to 60% of itself, and typically moves a centre by 0.1 eV, or by 0.3 for an early metal's d and 0.7 for a metal's p."}, "notes": ["Our DFT code projects the states on free atoms' orbitals, made orthogonal by Löwdin's method, and our own script averages over energy, so counts and shares are approximate.", "A shell's centre is the mean energy of the middle 80% of its filled states, over all its element's atoms, and its marks are the means around their 10% and 90% points. Its count includes its share of the bonds, so a formally empty shell has one too.", "Energies are from the Fermi level, and states are counted down to −12 eV, or −17 for In 5s, In 5p, Bi 6s and Bi 6p. A shell may have gaps between its marks, so its centre is a mean and needn't be a level. Weight in a distant band can pull a mark far out, and the centre too.", "Densities of states are of both spins, and are converged to about 5%, except beside narrow peaks and in dips. Those at the Fermi level are averaged over about 0.1 eV, so beside a steep edge they take in its tail.", "The rest of the states lies in shells that aren't named, such as most elements' outer s, or in no orbital, as between the atoms. Most metals' empty p shells aren't projected on, so their neighbours' counts and shares take in part of that weight.", "These states are calculated without spin–orbit coupling, which would split Bi 6p and In 5p."], "values": {"filled_shells": {"Pd 4d": {"electrons_per_atom": 9.3, "centre_eV": -3.53, "lower_mark_eV": -4.7, "upper_mark_eV": -2.1}, "In 5s": {"electrons_per_atom": 1.3, "centre_eV": -5.4, "lower_mark_eV": -7.9, "upper_mark_eV": -1.2}, "In 5p": {"electrons_per_atom": 1.8, "centre_eV": null, "lower_mark_eV": null, "upper_mark_eV": -0.7}, "Bi 6s": {"electrons_per_atom": 1.9, "centre_eV": -10.86, "lower_mark_eV": -12.6, "upper_mark_eV": -4.9}, "Bi 6p": {"electrons_per_atom": 3.0, "centre_eV": -3.0, "lower_mark_eV": -6.6, "upper_mark_eV": -0.7}}, "states_at_the_fermi_level_per_eV_per_atom": 0.37, "mean_states_per_eV_per_atom_in_ranges_from_the_fermi_level": {"−1.5 to 0 eV": 0.47, "−0.3 to 0 eV": 0.4, "0 to 0.3 eV": 0.38, "0 to 1.5 eV": 0.51}, "shares_at_the_fermi_level_percent": {"Bi 6p": 62, "In 5p": 12, "Pd 4d": 9, "In 5s": 7, "Bi 6s": 6, "the rest": 5}, "states_at_the_fermi_level_per_eV_per_atom_of_its_element": {"Pd 4d": 0.16, "In 5s": 0.13, "In 5p": 0.21, "Bi 6s": 0.035, "Bi 6p": 0.38}}, "structure": {"cell": {"a": 11.083, "b": 9.072, "c": 6.99, "beta": 129.01}, "sites": [["Pd", "4i", 0.2502, 0, 0.1261], ["In", "4i", 0.0569, 0, 0.258], ["Bi", "4i", 0.4332, 0, 0.677], ["Bi", "8j", 0.2017, 0.1982, 0.7319]], "relaxed_in": "r²SCAN+rVV10", "starting_structure": "a calculated one from the Alexandria database"}, "ground_state": {"method": "r²SCAN+rVV10", "program": "our DFT code", "energy_above_hull_meV_per_atom": 156, "magnetic_order": "none"}, "notes_on_the_results": {"notes": ["Part of In 5p lies far down, among the s bands, which pull its lower mark down to −11.7 eV, and can pull its centre too, which comes out at −4.07 eV, so neither is given as a value.", "Within 1.5 eV of the Fermi level the density of states, per eV and atom and averaged over about 0.1 eV, is highest (0.65) at +1.45 eV. Within 1.5 eV of the Fermi level it is lowest (0.36) at +0.05 eV."]}, "run_times": {"this_property": ["Our DFT code, r²SCAN+rVV10 single point with density of states (10 atoms, 252 k-points, 1,452-point k-mesh for the density of states): 75 s on 16 vCPUs (Intel Xeon)."]}}